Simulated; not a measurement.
{"formula": "NiP2", "space_group": "C2/c", "property": "relaxed structure and ground state", "method": {"name": "PBE", "program": "VASP 6.6.1", "in_general": "The crystal is relaxed with density functional theory in VASP, a plane-wave PAW code, using PBE, a GGA functional, with spin. DFT starts from a learned potential's guess (PET-MAD or PET-OMat) where that lies near the starting structure, and from the starting structure too where the guess goes far. A few collinear magnetic orders are tried wherever a moment survives, and the relaxation keeps the starting symmetry unless such an order lowers it. All this is at 0 K, for perfectly ordered crystals, without zero-point energy, spin–orbit coupling, a Hubbard U or long-range dispersion forces. VASP gives the energies, forces and stresses, and our own optimiser moves the atoms and the cell, with the stress corrected for the finite cutoff."}, "values": {"volume_Å3_per_atom": 14.93, "density_g_per_cm3": 4.47, "formation_energy_eV_per_atom": -0.39, "band_gap_eV": 0.34, "least_direct_gap_eV": 0.39, "magnetic_order": "none"}, "structure": {"cell": {"a": 6.52, "b": 5.609, "c": 5.627, "beta": 119.47}, "sites": [["Ni", "4c", 0.25, 0.25, 0], ["P", "8f", 0.1953, 0.1149, 0.3328]], "relaxed_in": "PBE", "starting_structure": "a measured one from the Crystallography Open Database", "before_relaxation": {"space_group": "C2/c", "cell": {"a": 6.352, "b": 5.604, "c": 5.621, "beta": 119.62}, "sites": [["Ni", "4c", 0.25, 0.25, 0], ["P", "8f", 0.1995, 0.1153, 0.3361]]}}, "measured": ["Measured at an unlisted temperature: a = 6.352 Å, b = 5.604 Å, c = 5.621 Å and β = 119.62° (Kristallografiya 45, 974, 2000; COD 1526196). The relaxed volume is 3.0% larger. In the measured cell, the relaxed fractional coordinates put every atom within 0.03 Å of its measured place."], "notes_on_the_results": {"notes": ["Relaxed NiP₂: space group C2/c, 6 atoms in the primitive cell, 14.93 Å³ per atom, 4.47 g/cm³", "Neighbours: Ni has 4 P at 2.21 Å [NiP₄ square]. P has 2 Ni at 2.21 Å and 2 P at 2.24 Å. The shortest Ni–Ni distance is 3.09 Å.", "Formation energy: −0.390 eV per atom, from ferromagnetic fcc Ni (space group Fm-3m) and black P (space group Cmce; measured enthalpies start from red P or else from white P, which lies higher).", "Magnetism: no moments survive from a start with parallel spins.", "Band gap (PBE): 0.34 eV, indirect, from a point near k = (0.47, 0.23, −0.46) to a point near k = (0.5, 0.02, −0.63). The least direct gap is 0.39 eV, at a point near k = (0.5, 0, −0.6). Here k is in the reciprocal axes of the conventional cell."]}, "run_times": {"this_calculation": ["VASP, PBE single point, 3 runs (6 atoms): from 20 s (60 k-points, spin-polarised, light settings) to 24 s (256 k-points) on 16 vCPUs (AMD EPYC), summing to 65 s.", "The learned potential PET-OMat, finite-difference Hessian to precondition DFT's relaxation (6 atoms): 5 s on 4 vCPUs (AMD EPYC).", "VASP, PBE relaxation (6 atoms, 120 k-points, 3 steps): 34 s on 16 vCPUs (Intel Xeon).", "VASP, PBE single point with band energies (6 atoms, 243 k-points, bands at 451 k-points): 79 s on 16 vCPUs (AMD EPYC).", "Together these used 48 vCPU-minutes."]}}